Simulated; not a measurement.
{"formula": "Pd2Si", "space_group": "P-62m", "property": "phonon spectrum", "method": {"name": "harmonic phonons by finite displacements in r²SCAN", "program": "The DFT code for the forces and phonopy 4.13 for the interpolation, with our own scripts for the force constants and sums", "known_error": "In our tests on crystals that r²SCAN makes metals without moments, the entropy at 298 K was typically 2% from the measured one and at worst 13% too low (13 crystals), the highest optical frequency at Γ, without any longitudinal shift, typically 4% and at worst 14% (14), and the zone's boundary wasn't tested."}, "notes": ["The force constants are from frozen waves at 4 distinct wavevectors, on a superlattice that is at least 7 Å across.", "The electrons are smeared by 0.15 eV, which weakens any anomaly that comes from the Fermi surface.", "On a superlattice under 10 Å across the displacements may be off by 5% or more, since it has few of the long waves on which they rest.", "The sums over the modes are given whether or not the crystal survives to each temperature, and leave out anharmonicity, thermal expansion and the electrons' part.", "The k-points can move a metal's low modes far: in our tests a denser mesh raised one by half in one metal, and made a large imaginary one real in another.", "An instability that the Fermi surface causes between the calculated wavevectors could be missed, as could a weak one to a uniform strain.", "The Debye temperature is that of a Debye spectrum with the same mean frequency, and can lie far from the usual one, which rests on the sound waves.", "The dispersion's lines are in the reciprocal axes of the conventional cell, and run from Γ up to the wave that doubles the primitive cell. A point with * is interpolated, which is least sure for the lowest branches, and can make a real mode imaginary. On a superlattice under 10 Å across, a low mode with * can be off by half or more, as one was in our test of HfVGe."], "structure": {"cell": {"a": 6.464, "c": 3.509}, "sites": [["Pd", "3f", 0.3937, 0, 0], ["Pd", "3g", 0.7354, 0, 0.5], ["Si", "1a", 0, 0, 0], ["Si", "2d", "1/3", "2/3", 0.5]], "relaxed_in": "r²SCAN", "starting_structure": "a measured one from the Crystallography Open Database"}, "values": {"has_imaginary_modes": false, "highest_frequency_cm-1": 410, "optical_frequencies_at_gamma_cm-1": [39, 84, 84, 119, 122, 131, 131, 146, 152, 152, 154, 154, 183, 185, 192, 192, 210, 306, 306, 336, 336, 347, 347, 356], "frequencies_at_zone_boundary_cm-1": {"M": [29, 51, 68, 81, 91, 92, 92, 119, 131, 131, 132, 138, 159, 161, 169, 171, 180, 184, 189, 201, 310, 312, 313, 352, 355, 365, 378], "L": [34, 47, 69, 82, 84, 97, 98, 124, 131, 135, 135, 148, 158, 160, 167, 188, 189, 202, 205, 214, 303, 307, 311, 317, 320, 326, 409], "A": [39, 39, 75, 75, 83, 114, 114, 128, 128, 129, 148, 149, 169, 173, 173, 175, 176, 180, 180, 244, 305, 305, 318, 318, 322, 322, 401]}, "dispersion_cm-1": {"(ζ, 0, 0)": {"ζ = 0": [0, 0, 0, 39, 84, 84, 119, 122, 131, 131, 146, 152, 152, 154, 154, 183, 185, 192, 192, 210, 306, 306, 336, 336, 347, 347, 356], "ζ = 1/4*": [29, 40, 46, 61, 85, 96, 110, 116, 124, 125, 140, 145, 157, 159, 163, 175, 182, 188, 197, 202, 308, 319, 320, 328, 355, 363, 367], "ζ = 1/2": [29, 51, 68, 81, 91, 92, 92, 119, 131, 131, 132, 138, 159, 161, 169, 171, 180, 184, 189, 201, 310, 312, 313, 352, 355, 365, 378]}, "(ζ, ζ, 0)": {"ζ = 0": [0, 0, 0, 39, 84, 84, 119, 122, 131, 131, 146, 152, 152, 154, 154, 183, 185, 192, 192, 210, 306, 306, 336, 336, 347, 347, 356], "ζ = 1/3*": [18, 61, 61, 90, 90, 91, 100, 100, 131, 131, 141, 146, 158, 158, 162, 176, 176, 189, 193, 193, 306, 312, 312, 355, 365, 365, 375], "ζ = 1/2": [29, 51, 68, 81, 91, 92, 92, 119, 131, 131, 132, 138, 159, 161, 169, 171, 180, 184, 189, 201, 310, 312, 313, 352, 355, 365, 378]}, "(0, 0, ζ)": {"ζ = 0": [0, 0, 0, 39, 84, 84, 119, 122, 131, 131, 146, 152, 152, 154, 154, 183, 185, 192, 192, 210, 306, 306, 336, 336, 347, 347, 356], "ζ = 1/4*": [57, 57, 63, 82, 82, 89, 98, 98, 135, 136, 136, 146, 169, 175, 175, 178, 189, 189, 190, 207, 305, 305, 327, 327, 334, 334, 379], "ζ = 1/2": [39, 39, 75, 75, 83, 114, 114, 128, 128, 129, 148, 149, 169, 173, 173, 175, 176, 180, 180, 244, 305, 305, 318, 318, 322, 322, 401]}}, "density_of_states": {"bin_width_cm-1": 25, "percent_of_modes": [0, 7, 6, 9, 8, 13, 13, 13, 4, 0, 0, 0, 13, 5, 5, 2, 1]}, "mean_frequency_cm-1": 183, "mean_frequency_by_element_cm-1": {"Pd": 136, "Si": 279}, "debye_temperature_of_the_mean_frequency_K": 352, "widest_gap_cm-1": 59, "branch_groups": [{"branches": 20, "range_cm-1": [0, 244], "kinetic_energy_percent": {"Pd": 86, "Si": 14}}, {"branches": 7, "range_cm-1": [303, 410], "kinetic_energy_percent": {"Si": 89, "Pd": 11}}], "zero_point_energy_meV_per_atom": 34.1, "vibrational_free_energy_meV_per_atom": {"50 K": 33, "100 K": 29, "200 K": 10, "298 K": -19, "600 K": -152, "1000 K": -387}, "vibrational_entropy_J_per_K_mol_atoms": {"50 K": 4.1, "100 K": 11.7, "200 K": 24.4, "298 K": 33.2, "600 K": 49.9, "1000 K": 62.5}, "isochoric_heat_capacity_J_per_K_mol_atoms": {"50 K": 7.3, "100 K": 14.9, "200 K": 21.1, "298 K": 23.0, "600 K": 24.4, "1000 K": 24.8}, "isochoric_specific_heat_at_298_K_J_per_g_K": 0.287, "mean_on_site_force_constant_N_per_m": {"Pd": 141, "Si": 142}, "rms_displacement_along_one_axis_at_298_K_Å": {"Pd": 0.098, "Si": 0.089}, "rms_displacement_along_one_axis_at_0_K_Å": {"Pd": 0.039, "Si": 0.051}, "rms_displacement_by_axis_at_298_K_Å": {"Pd": {"c": 0.087, "perpendicular to c": 0.102}, "Si": {"c": 0.105, "perpendicular to c": 0.079}}}, "measured": ["Measured: Debye temperature 337 K (calorimetric, low-temperature specific heat)."], "ground_state": {"method": "r²SCAN", "program": "dft", "energy_above_hull_meV_per_atom": 0, "magnetic_order": "none"}, "notes_on_the_results": {"notes": ["The zone's boundary is listed only where a wave doubles the cell. The softest mode there has 98% of its kinetic energy on Pd, and moves the atoms mostly perpendicular to c. Pd moves furthest."]}, "run_times": {"this_property": ["r²SCAN single point (9 atoms, 576 k-points): 20 s on 4 vCPUs (AMD EPYC).", "r²SCAN single point, 28 runs: from 22 s (9 atoms, 576 k-points) to 80 s (18 atoms, 288 k-points) on 16 vCPUs, summing to 21 min.", "phonopy, phonon spectrum and thermal properties from given force constants (9 atoms): 2 s on 4 vCPUs (Intel Xeon).", "phonopy, phonon density of states from given force constants (9 atoms): 1 s on 4 vCPUs (Intel Xeon).", "phonopy, phonon dispersion from given force constants (9 atoms): 1 s on 4 vCPUs (Intel Xeon).", "Together these used 5.7 vCPU-hours."]}}